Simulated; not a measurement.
{"formula": "Rb2TlTiI6", "space_group": "P-1", "property": "band gap", "method": {"name": "HSE06, without phonons or spin–orbit coupling, but for the values that name the coupling", "program": "dft", "known_error": "In our tests on 44 magnetic insulators of 3d metals, HSE06 missed the measured gap, mostly an edge of absorption, by 0.7 eV on average, and was usually too wide."}, "notes": ["Whether the gap is direct is judged in the zone of the magnetic cell, which is twice as large as the crystal's primitive cell and folds its bands.", "HSE06 can hold up moments and open a false gap in a compound that is really a metal, as many with one d electron or a mixed valence are.", "That is with the moments along c, and is only an estimate, since a magnet's band edges may be other states in the two methods.", "The remaining notes are on the crystal's structure and ground state.", "r²SCAN+U+rVV10 can choose the wrong magnetic order, or give one to a crystal that really has none.", "A U can give moments to a compound with one d electron that really has none, as it does the metal SrVO₃, and VO₂, whose ions really pair.", "With a U, an order of the d orbitals can distort a crystal far more than it really does."], "caution": "The crystal's structure or ground state is in some doubt; see the notes after the results.", "structure": {"cell": {"a": 7.943, "b": 8.184, "c": 8.61, "alpha": 63.61, "beta": 63.57, "gamma": 64.21}, "sites": [["Rb", "2i", 0.26, 0.2268, 0.2651], ["Tl", "1a", 0, 0, 0], ["Ti", "1h", 0.5, 0.5, 0.5], ["I", "2i", 0.1772, 0.3587, 0.6692], ["I", "2i", 0.2741, 0.7968, 0.666], ["I", "2i", 0.3678, 0.7417, 0.1884]], "relaxed_in": "r²SCAN+U+rVV10 (U = 1.4 eV on Ti)", "starting_structure": "a calculated one from the Alexandria database"}, "values": {"band_gap_eV": 2.35, "gap_type": "indirect", "least_direct_gap_eV": 2.42, "band_gap_with_spin_orbit_eV": 2.25, "sizes_of_the_largest_moments_within_atomic_spheres_μB": {"Ti": 0.93}}, "ground_state": {"method": "r²SCAN+U+rVV10", "program": "dft", "energy_above_hull_meV_per_atom": 24, "band_gap_eV": 1.71, "band_gap_with_spin_orbit_eV": 1.61, "magnetic_order": "antiferromagnetic", "kind_of_order_is_decided_in_this_method": false}, "notes_on_the_results": {"notes": ["The gap with spin–orbit coupling is HSE06's, less the 0.10 eV that the coupling takes from the gap in r²SCAN+U+rVV10 on this structure.", "The remaining notes are on the crystal's structure and ground state.", "The crystal's relaxation began in space group R-3 with 10 atoms in the primitive cell, and didn't keep that symmetry.", "The magnetic order is undecided, since the lowest states are too close to rank with confidence. The spins lie 7.9 Å or more apart and hardly couple, so they would be paramagnetic at all but the lowest temperatures.", "The gap depends on the order: in r²SCAN+U+rVV10 and on the same k-points, another state, with a net moment of 1.0 μB per formula unit, has a gap that is 0.09 eV narrower."]}, "run_times": {"this_property": ["HSE06 single point with band energies (20 atoms, 6 k-points, bands at 10 k-points, spin-polarised): 2.5 min on 32 vCPUs (Intel Xeon)."]}}